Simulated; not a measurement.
{"formula": "Lu2MnS4", "space_group": "Fd-3m", "property": "band gap", "method": {"name": "HSE06, without phonons or spin–orbit coupling", "program": "dft", "known_error": "In our tests on eight chalcogenides of divalent manganese, HSE06 missed the measured gap by 0.3 eV on average, and was about 1 eV too narrow in the one oxide."}, "notes": ["Whether the gap is direct is judged in the zone of the magnetic cell, which is twice as large as the crystal's primitive cell and folds its bands.", "Excitations within a partly filled d shell can absorb light far below this gap.", "The remaining notes are on the crystal's structure and ground state.", "r²SCAN can choose the wrong magnetic order, or give one to a crystal that really has none."], "structure": {"origin_choice": 2, "cell": {"a": 10.899}, "sites": [["Lu", "16c", 0, 0, 0], ["Mn", "8b", 0.375, 0.375, 0.375], ["S", "32e", 0.2453, 0.2453, 0.2453]], "relaxed_in": "r²SCAN", "starting_structure": "a measured one from the Crystallography Open Database"}, "values": {"band_gap_eV": 2.65, "gap_type": "direct", "least_direct_gap_eV": 2.65}, "ground_state": {"method": "r²SCAN", "program": "dft", "energy_above_hull_meV_per_atom": 0, "band_gap_eV": 1.96, "magnetic_order": "antiferromagnetic"}, "run_times": {"this_property": ["HSE06 single point with band energies (28 atoms, 18 k-points, bands at 4 k-points, spin-polarised): 75 s on 32 vCPUs (AMD EPYC)."]}}